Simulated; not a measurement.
{"formula": "Cu3GeO2(PO4)2", "space_group": "P2_1/m", "property": "vacancy", "of": {"defect": "Cu vacancy", "site": ["Cu", "2a", 0, 0, 0], "charge": 0}, "method": {"name": "r²SCAN supercell, relaxed in a fixed cell", "program": "dft", "known_error": "In 25 pure metals the vacancy's energy was 0.3 eV from the measured one on average and up to 1.1 eV off, and five vacancies other than O's in compounds with a gap were 0.2 to 1.1 eV too low; no alloy or metallic compound was checked, and of magnetic compounds only two oxides, whose O vacancies were 0.3 and 0.9 eV too high."}, "notes": ["It is in an antiferromagnetic supercell of 128 atoms that repeats every 11.7 Å.", "In the compound the chemical potential of Cu is at most its element's, and wherever it is lower, the vacancy costs less by as much.", "Only the neutral defect was calculated, though in a crystal with a gap a charged one may cost less.", "An element's sites are numbered in the order in which the structure lists them.", "The remaining notes are on the crystal's structure and ground state.", "r²SCAN can choose the wrong magnetic order, or give one to a crystal that really has none."], "caution": "Some of these results are doubtful; see the notes after them.", "values": {"formation_energy_with_its_atom_put_in_its_element_eV": 3.98, "the_same_with_no_atom_moved_eV": 5.06, "element_as": "fcc Cu (space group Fm-3m)", "change_of_net_moment_muB": null}, "structure": {"cell": {"a": 4.665, "b": 8.295, "c": 9.607, "beta": 104.33}, "sites": [["Cu", "2a", 0, 0, 0], ["Cu", "4f", 0.0562, 0.0656, 0.3326], ["Ge", "2e", 0.313, 0.25, 0.8235], ["P", "2e", 0.5032, 0.25, 0.1323], ["P", "2e", 0.5927, 0.25, 0.5464], ["O", "2e", 0.2967, 0.25, 0.43], ["O", "2e", 0.52, 0.25, 0.6966], ["O", "2e", 0.605, 0.25, 0.9859], ["O", "2e", 0.7947, 0.25, 0.2501], ["O", "4f", 0.1129, 0.0749, 0.8271], ["O", "4f", 0.232, 0.5984, 0.4657], ["O", "4f", 0.325, 0.0978, 0.1387]], "relaxed_in": "r²SCAN", "starting_structure": "a calculated one from the Materials Project"}, "ground_state": {"method": "r²SCAN", "program": "dft", "energy_above_hull_meV_per_atom": 17, "magnetic_order": "antiferromagnetic"}, "notes_on_the_results": {"notes": ["Of the sites that DFT relaxed, the cheapest is Cu1.", "Relaxing moves the nearest atoms: 4 O by 0.13 to 0.24 Å outwards. The distances that shorten by 0.4 Å or more, to under 3.6 Å, are 2 Cu–O from 2.50 to 1.98 Å.", "It has a net moment of 2.77 μB. This cell's electrons don't divide between the spins in whole numbers, as a lone defect's would, so its moment is unsure. The crystal's gap in r²SCAN is 1.56 eV, and the vacancy leaves 2.0 empty states about 0.1 eV above the valence band. Further empty levels lie down to about 0.3 eV under the conduction band.", "Many real oxides, nitrides and halides trap a hole on one or two anions beside a cation's vacancy, and a functional without exact exchange tends to spread it. So such a vacancy's empty levels may lie much deeper in the gap, and nothing here shows that it is a shallow acceptor.", "A learned potential (PET-OMat) gave DFT its first guesses, and found no other low minimum by pushing the atoms around this vacancy. From the undistorted crystal, DFT reached the same energy. Seven further starting structures for DFT had a new bond between two of the vacancy's anions. Those gave no clearly lower form. Also relaxed: Cu1 from a starting structure with bonded anions, 0.16 eV higher (its largest move is Cu's 0.32 Å and its shortest new contact is Cu–O at 2.01 Å); Cu2, 0.29 eV higher (its largest move is Cu's 0.42 Å and its shortest new contact is Cu–O at 2.03 Å).", "The remaining notes are on the crystal's structure and ground state.", "Without a U, the gap in r²SCAN of a compound with moments on an open d shell can be several times too narrow."]}, "run_times": {"this_property": ["The learned potential PET-OMat, relaxations of a supercell with a vacancy (127 atoms, 2 defect positions): 6.3 min on 16 vCPUs (AMD EPYC).", "r²SCAN relaxation in a fixed cell, 12 runs (4 k-points, spin-polarised): from 61 s (128 atoms, 6 steps) to 7.3 min (127 atoms, 15 steps) on 16 vCPUs (AMD EPYC), summing to 39 min.", "r²SCAN single point, 15 runs (spin-polarised): from 13 s (64 atoms, 8 k-points) to 1.8 min (127 atoms, 16 k-points) on 16 vCPUs (AMD EPYC), summing to 16 min.", "Together these used 16 vCPU-hours.", "Its runs, timed or not, include those on the perfect crystal, but not any shared ones behind its element's energy."]}}